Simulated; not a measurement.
{"formula": "C15H7N3S2", "space_group": "P2_1/m", "property": "Bader charges", "method": {"name": "r²SCAN+rVV10, with Bader's analysis of the density", "program": "our DFT code", "known_error": "In our tests on over 100 crystals, our DFT code's and VASP's mean charges of an element differed by 0.01 e in the median, and by about 0.3 e at most, in perchlorates, where our DFT code's match a calculation with all the electrons."}, "notes": ["Sites are numbered by element in the order of the structure's list, and are given only where an element's atoms differ by 0.05 e or more.", "A Bader charge is not an oxidation state: in a salt it's usually smaller, and in an alloy it also counts how the atoms share the space.", "Our own script averages the atoms' charges, and gives any maximum of the density on a bond between two like atoms of a non-metal or metalloid to those atoms."], "caution": "The crystal's structure or ground state is in some doubt; see the notes after the results.", "structure": {"cell": {"a": 10.231, "b": 6.633, "c": 10.536, "beta": 113.03}, "sites": [["C", "2e", 0.0126, 0.25, 0.3985], ["C", "2e", 0.0141, 0.25, 0.8583], ["C", "2e", 0.0657, 0.25, 0.6395], ["C", "2e", 0.1198, 0.25, 0.534], ["C", "2e", 0.2397, 0.25, 0.3053], ["C", "2e", 0.2644, 0.25, 0.554], ["C", "2e", 0.3164, 0.25, 0.4497], ["C", "2e", 0.3783, 0.25, 0.695], ["C", "2e", 0.465, 0.25, 0.4878], ["C", "2e", 0.6167, 0.25, 0.9422], ["C", "2e", 0.8858, 0.25, 0.754], ["C", "4f", 0.4435, 0.5687, 0.1197], ["C", "4f", 0.4375, 0.0677, 0.7572], ["H", "2e", 0.0363, 0.25, 0.9676], ["H", "2e", 0.7098, 0.25, 0.0384], ["H", "2e", 0.7843, 0.25, 0.7633], ["H", "4f", 0.3969, 0.0728, 0.0722], ["H", "4f", 0.3915, 0.5728, 0.707], ["N", "2e", 0.1895, 0.25, 0.1858], ["N", "2e", 0.5865, 0.25, 0.5165], ["N", "2e", 0.9185, 0.25, 0.2917], ["S", "2e", 0.1593, 0.25, 0.8142], ["S", "2e", 0.8846, 0.25, 0.5908]], "relaxed_in": "r²SCAN+rVV10", "starting_structure": "a measured one from the Crystallography Open Database"}, "values": {"mean_charges_e": {"C": 0.15, "H": 0.1, "N": -1.28, "S": 0.45}, "charges_of_unlike_sites_e": {"C1": 0.89, "C2": -0.2, "C3": -0.41, "C4": 0.16, "C5": 0.94, "C6": 0.07, "C7": 0.22, "C8": -0.05, "C9": 0.96, "C10": -0.04, "C11": -0.19, "C12": -0.03, "C13": -0.03, "H1": 0.2, "H2": 0.09, "H3": 0.16, "H4": 0.05, "H5": 0.07, "N1": -1.27, "N2": -1.31, "N3": -1.25}, "mean_basin_volumes_Å3": {"C": 10.6, "H": 6.8, "N": 22.4, "S": 22.8}}, "ground_state": {"method": "r²SCAN+rVV10", "program": "our DFT code", "energy_above_hull_meV_per_atom": 361, "magnetic_order": "none"}, "notes_on_the_results": {"notes": ["The basins leave out 3% of the cell, where the density is under 0.001 electrons per bohr³.", "The remaining notes are on the crystal's structure and ground state.", "Its volume ends 6% smaller than in the measured structure from which it began. The calculation leaves out thermal and zero-point expansion.", "In our tests on crystals of molecules, so narrow a gap in r²SCAN+rVV10 was typically 25 to 40% narrower than HSE06's, which may itself be too narrow."]}, "run_times": {"this_property": ["Our DFT code, r²SCAN+rVV10 single point with Bader charges (54 atoms, 60 k-points): 59 s on 16 vCPUs (Intel Xeon)."]}}